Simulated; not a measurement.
{"formula": "K2Co(H2P2O7)2·2H2O", "space_group": "P-1", "property": "electric field gradients and quadrupole couplings", "method": {"name": "r²SCAN+U (U = 2.3 eV on Co)", "program": "dft", "known_error": "In our tests on 74 crystals, none a known magnet or with a U, 83 quadrupole couplings lay typically 10% from the measured ones, but small ones can be far off, and in four salts with nearly degenerate d orbitals Fe's Mössbauer splittings were mostly 1.6 to 3 times too large."}, "notes": ["The gradients are for atoms at rest. Vzz is the tensor's principal value of largest size. A coupling is the size of eQVzz/h, for the isotope's tabulated quadrupole moment Q (Stone, IAEA, INDC(NDS)-0833, 2021). A site's number counts its element's sites in the structure's order.", "The gradients are those of the magnetic state, whose order, uneven filling of the orbitals or slight distortion can give a site a gradient or an asymmetry that the structure's symmetry forbids. Where it makes a site's atoms differ, the largest is given. An NQR line leaves out the hyperfine field of that order, which would split it.", "Our tests had no ²H. Where water or a CH₃, NH₃ or NH₄ group turns, a measured coupling is an average, and can be far smaller.", "The remaining notes are on the crystal's structure and ground state.", "In our tests on oxides, the gap in r²SCAN with a U missed measured ones by 0.5 eV on average, and was about as often too wide as too narrow.", "r²SCAN+U can choose the wrong magnetic order, or give one to a crystal that really has none."], "caution": "Some of these results are doubtful; see the notes after them.", "structure": {"cell": {"a": 6.84, "b": 7.387, "c": 7.556, "alpha": 80.02, "beta": 72.37, "gamma": 82.78}, "sites": [["K", "2i", 0.3881, 0.7586, 0.2001], ["Co", "1a", 0, 0, 0], ["H", "2i", 0.1272, 0.1761, 0.6424], ["H", "2i", 0.1124, 0.3143, 0.7838], ["H", "2i", 0.2501, 0.4513, 0.0308], ["H", "2i", 0.4477, 0.2267, 0.4277], ["P", "2i", 0.1786, 0.2226, 0.2558], ["P", "2i", 0.2499, 0.6863, 0.74], ["O", "2i", 0.0496, 0.2086, 0.7668], ["O", "2i", 0.063, 0.7345, 0.6469], ["O", "2i", 0.2075, 0.1024, 0.1071], ["O", "2i", 0.2424, 0.8215, 0.8694], ["O", "2i", 0.2411, 0.487, 0.8308], ["O", "2i", 0.2655, 0.1447, 0.4157], ["O", "2i", 0.2669, 0.4141, 0.1631], ["O", "2i", 0.4345, 0.7092, 0.5585]], "relaxed_in": "r²SCAN+U (U = 2.3 eV on Co)", "starting_structure": "a measured one from the Crystallography Open Database"}, "values": {"sites": {"K": {"Vzz_1e21_V_per_m2": -1.89, "asymmetry": 0.43, "isotope": "39K", "quadrupole_coupling_size_MHz": 2.75, "highest_NQR_line_MHz": 1.42}, "Co": {"Vzz_1e21_V_per_m2": 9.57, "asymmetry": 0.59, "Vzz_axis": "at 57° to its shortest bond (to O)", "isotope": "59Co", "quadrupole_coupling_size_MHz": 97.2, "highest_NQR_line_MHz": 20.1}, "H1": {"Vzz_1e21_V_per_m2": 3.27, "asymmetry": 0.13, "isotope": "2H", "quadrupole_coupling_size_MHz": 0.226, "highest_NQR_line_MHz": 0.177}, "H2": {"Vzz_1e21_V_per_m2": 3.35, "asymmetry": 0.12, "isotope": "2H", "quadrupole_coupling_size_MHz": 0.231, "highest_NQR_line_MHz": 0.181}, "H3": {"Vzz_1e21_V_per_m2": 1.99, "asymmetry": 0.16, "isotope": "2H", "quadrupole_coupling_size_MHz": 0.137, "highest_NQR_line_MHz": 0.109}, "H4": {"Vzz_1e21_V_per_m2": 2.07, "asymmetry": 0.17, "isotope": "2H", "quadrupole_coupling_size_MHz": 0.143, "highest_NQR_line_MHz": 0.113}, "P1": {"Vzz_1e21_V_per_m2": -5.51, "asymmetry": 0.98}, "P2": {"Vzz_1e21_V_per_m2": 5.48, "asymmetry": 0.73}, "O1": {"Vzz_1e21_V_per_m2": -12.8, "asymmetry": 0.75, "isotope": "17O", "quadrupole_coupling_size_MHz": 7.93, "highest_NQR_line_MHz": 2.19}, "O2": {"Vzz_1e21_V_per_m2": 12.7, "asymmetry": 0.52, "isotope": "17O", "quadrupole_coupling_size_MHz": 7.88, "highest_NQR_line_MHz": 2.25}, "O3": {"Vzz_1e21_V_per_m2": 8.41, "asymmetry": 0.3, "isotope": "17O", "quadrupole_coupling_size_MHz": 5.21, "highest_NQR_line_MHz": 1.53}, "O4": {"Vzz_1e21_V_per_m2": 8.51, "asymmetry": 0.46, "isotope": "17O", "quadrupole_coupling_size_MHz": 5.27, "highest_NQR_line_MHz": 1.52}, "O5": {"Vzz_1e21_V_per_m2": 8.16, "asymmetry": 0.32, "isotope": "17O", "quadrupole_coupling_size_MHz": 5.05, "highest_NQR_line_MHz": 1.49}, "O6": {"Vzz_1e21_V_per_m2": 8.26, "asymmetry": 0.2, "isotope": "17O", "quadrupole_coupling_size_MHz": 5.11, "highest_NQR_line_MHz": 1.52}, "O7": {"Vzz_1e21_V_per_m2": 10.7, "asymmetry": 0.81, "isotope": "17O", "quadrupole_coupling_size_MHz": 6.64, "highest_NQR_line_MHz": 1.81}, "O8": {"Vzz_1e21_V_per_m2": 11.2, "asymmetry": 0.86, "isotope": "17O", "quadrupole_coupling_size_MHz": 6.94, "highest_NQR_line_MHz": 1.88}}}, "ground_state": {"method": "r²SCAN+U", "program": "dft", "energy_above_hull_meV_per_atom": 0, "magnetic_order": "ferromagnetic", "kind_of_order_is_decided_in_this_method": false}, "notes_on_the_results": {"notes": ["By Löwdin's projections, Co's d orbitals hold 7.20 electrons, and dxy + dx²−y² − (dxz + dyz)/2 − dz² is +0.35, with z along the axis of Vzz. These counts move charge from anions to cations, so they compare only between sites with like neighbours, and to about 0.03 electron. A positive imbalance makes Vzz more positive, but uneven p orbitals, which aren't counted, often outweigh it.", "Where the asymmetry is near 1, Vzz's sign and axis say little.", "The remaining notes are on the crystal's structure and ground state.", "The magnetic order is undecided, since the lowest states are too close to rank with confidence.", "The electrons with a U may settle in several states, and this is the lowest that a search found in this cell."]}, "run_times": {"this_property": ["r²SCAN+U single point with electric field gradients (31 atoms, 144 k-points, spin-polarised): 98 s on 16 vCPUs (AMD EPYC).", "r²SCAN+U single point (31 atoms, 144 k-points, spin-polarised): 71 s on 16 vCPUs (AMD EPYC).", "Together these used 45 vCPU-minutes."]}}